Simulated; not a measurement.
{"formula": "TlCuOsBr6", "space_group": "P312", "property": "band gap", "method": {"name": "HSE06, without phonons or spin–orbit coupling", "program": "dft", "known_error": "In our one test on a magnet of a 4d or 5d metal HSE06's gap was about 2 eV wider than the measured one, and in 44 magnetic insulators of 3d metals it missed by 0.7 eV on average."}, "notes": ["The least direct gap is taken within one spin.", "Spin–orbit coupling, which is left out, may narrow or close this gap.", "In our tests on 202 insulators with thallium, it took 0.15 eV off the gap in the median, and up to 1.0.", "HSE06's band edges were sought on its k-mesh, at points where the ground state's bands lie at or near their edges, and where its own levels pointed to a narrower gap. So a place that symmetry doesn't fix is usually taken from those bands, and is only rough.", "HSE06 with spin–orbit coupling isn't set up here for magnets.", "Coordinates of k are in the reciprocal axes of the conventional cell.", "The remaining notes are on the crystal's structure and ground state.", "r²SCAN binds monovalent Cu in halides too weakly against divalent Cu and the metal, by 0.3 to 0.5 eV for each Cu atom in our tests against measurement. So it makes the real CuCl, CuBr and CuI unstable, and halides with less Cu too stable.", "Without a U, r²SCAN+rVV10 can turn an insulating oxide or halide with moments into a metal.", "The magnetic orders were compared without spin–orbit coupling, which is strong on Os, and can change which is lowest.", "r²SCAN+rVV10 can give a metal moments that are too large, or that the real one lacks, and can choose the wrong order."], "caution": "The crystal's structure or ground state is in some doubt; see the notes after the results.", "structure": {"cell": {"a": 6.602, "c": 7.085}, "sites": [["Tl", "1a", 0, 0, 0], ["Cu", "1d", "1/3", "2/3", 0.5], ["Os", "1f", "2/3", "1/3", 0.5], ["Br", "6l", 0.3714, 0.0121, 0.7014]], "relaxed_in": "r²SCAN+rVV10", "starting_structure": "a calculated one from the Alexandria database"}, "values": {"band_gap_eV": 0.45, "gap_type": "indirect", "valence_top_at": "near k = (0.63, −0.26, 0.05)", "conduction_bottom_at": "L", "least_direct_gap_eV": 0.65, "least_direct_gap_at": "L", "band_gap_with_spin_orbit_eV": null}, "ground_state": {"method": "r²SCAN+rVV10", "program": "dft", "energy_above_hull_meV_per_atom": 98, "band_gap_eV": 0.0, "band_gap_with_spin_orbit_eV": 0.0, "magnetic_order": "ferromagnetic"}, "notes_on_the_results": {"notes": ["Both edges belong to the minority spin.", "The remaining notes are on the crystal's structure and ground state.", "The Os ions lie on a symmetry axis and, by a rough count from the net moment, may have their d level partly filled. Uniform strains that split it led to no clearly lower state, but no run started from a Jahn–Teller distortion that alternates from ion to ion. So r²SCAN+rVV10 could have missed a gap that needs such a distortion, or an order of the orbitals or charges.", "Spin–orbit coupling takes the ground state's density of states at the Fermi level from 0.35 to 0.50 per eV per atom. So large a change may come from a sharp peak, and is then unreliable."]}, "run_times": {"this_property": ["HSE06 single point with band energies, 2 runs (9 atoms, 4×4×4 k-mesh, spin-polarised): 88 s (bands at 6 k-points) and 2.0 min (bands at 9 k-points) on 16 vCPUs (Intel Xeon).", "HSE06 single point with band energies (9 atoms, 4×4×4 k-mesh, bands at 9 k-points, spin-polarised): 33 s on 32 vCPUs (AMD EPYC).", "PBEsol+U single point, 6 runs (9 atoms, 12 k-points, spin-polarised): 3 to 5 s each on 4 vCPUs (AMD EPYC), summing to 27 s.", "PBEsol+U search for the lowest filling of the orbitals (9 atoms, 12 k-points, spin-polarised, light settings): 10 s on 4 vCPUs (AMD EPYC).", "Together these used 75 vCPU-minutes."]}}